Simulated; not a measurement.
{"formula": "LiMnSc4S8", "space_group": "Cm", "property": "refractive index and optical absorption", "method": {"name": "r²SCAN by independent particles, moved to HSE06's gap, without excitons, local fields, phonons or spin–orbit coupling", "program": "dft", "known_error": "We have no test on magnets, and in our tests on 54 other crystals with direct gaps over 1.2 eV, it missed the refractive index measured below the gap by 3% on average."}, "notes": ["HSE06 can hold up moments and open a false gap in a compound that is really a metal, as many with one d electron or a mixed valence are.", "The onsets share the error of HSE06's gap. In our tests on 44 magnetic insulators of 3d metals, HSE06 missed the measured gap, mostly an edge of absorption, by 0.7 eV on average, and was usually too wide.", "Coordinates of k are in the reciprocal axes of the conventional cell.", "The remaining notes are on the crystal's structure and ground state.", "r²SCAN can choose the wrong magnetic order, or give one to a crystal that really has none."], "caution": "Some of these results are doubtful; see the notes after them.", "structure": {"cell": {"a": 13.045, "b": 7.47, "c": 7.347, "beta": 123.89}, "sites": [["Li", "2a", 0, 0, 0], ["Mn", "2a", 0.3627, 0, 0.6267], ["Sc", "2a", 0.3737, 0, 0.1187], ["Sc", "2a", 0.7604, 0, 0.2714], ["Sc", "4b", 0.1331, 0.2401, 0.6404], ["S", "2a", 0.1264, 0, 0.3953], ["S", "2a", 0.1409, 0, 0.8895], ["S", "2a", 0.6162, 0, 0.3829], ["S", "2a", 0.6339, 0, 0.8767], ["S", "4b", 0.3698, 0.2266, 0.859], ["S", "4b", 0.3885, 0.2238, 0.4123]], "relaxed_in": "r²SCAN", "starting_structure": "a calculated one from the Alexandria database"}, "values": {"refractive_index_at_long_wavelengths": 2.68, "electronic_permittivity": 7.19, "refractive_index_at_589_nm": 2.64, "refractive_index_at_589_nm_by_polarisation": {"at 22° from a": 2.43, "along b": 2.6, "at 12° from c": 2.88}, "birefringence_at_long_wavelengths": 0.229, "birefringence_at_589_nm": 0.444, "abbe_number": null, "onset_of_direct_absorption_at_1_per_μm_eV": 1.19, "onset_above_band_gap_eV": 0.26, "onset_of_direct_absorption_at_10_per_μm_eV": 1.34, "direct_absorption_at_589_nm_per_μm": 7.4, "efficiency_of_an_ideal_solar_cell_0.5_μm_thick_by_direct_absorption_percent": 23.5}, "ground_state": {"method": "r²SCAN", "program": "dft", "energy_above_hull_meV_per_atom": 81, "magnetic_order": "ferromagnetic"}, "notes_on_the_results": {"notes": ["Every transition is moved up by 0.65 eV, which makes the least direct gap 1.19 eV, as in HSE06. The band gap in HSE06 is 0.94 eV, and without phonons nothing is absorbed between the two.", "The transition across r²SCAN's least direct gap, at a point near k = (0, 0.29, 0.5), is weak: its Kane energy 2|p|²/m is 0.42 eV, as a mean over polarisations. No transition at that point up to 3.0 eV higher has a mean Kane energy of 1 eV.", "Some polarisation reaches 1 per μm at 1.19 eV, and at 1.29 eV all of them do, a spread of 0.09 eV. The first polarisation lies at 9° from a and the last nearly perpendicular to the ab plane, 88° apart.", "Up to 8 eV, the mean ε₂, smoothed by 0.1 eV, has peaks of 4.1 at 1.4 eV, 1.6 at 2.1 eV, 7.4 at 3.9 eV and 8.7 at 6.4 eV.", "Light of 589 nm lies above the direct gap, so the index there is the real part of a complex one, which we haven't tested and which can change fast with the wavelength. The mean index rises by 0.1509 from 656 to 486 nm, for an Abbe number of 10.8, which doesn't count, since the crystal absorbs at or near those wavelengths.", "Sunlight (AM1.5G) offers 51.5 mA/cm² above the band gap of 0.94 eV, of which a film 500 nm thick on a mirror, with no reflection at its front, absorbs 39.6 by direct transitions. With only the radiative loss of a perfect absorber with that gap, a film's efficiency would be 23.5%. That is as uncertain as the absorption near the edge.", "The shift exceeds the gap that it corrects, so the strength of the absorption near the edge is uncertain. Where that absorption is strong, the index is uncertain too, even at long wavelengths. In a magnet one shift for all transitions is crude, and those within an ion's own shell, which colour many such crystals, are missing.", "The remaining notes are on the crystal's structure and ground state.", "The crystal's relaxation began in space group R3m with 14 atoms in the primitive cell, and didn't keep that symmetry.", "Without a U, the gap in r²SCAN of a compound with moments on an open d shell can be several times too narrow."]}, "run_times": {"this_property": ["HSE06 single point with band energies, 2 runs (14 atoms, 3×3×3 k-mesh, bands at 6 k-points, spin-polarised): 35 to 61 s each on 16 vCPUs.", "PBEsol+U single point, 2 runs (14 atoms, 2×2×2 k-mesh, spin-polarised): 4 to 5 s each on 4 vCPUs (AMD EPYC).", "PBEsol+U search for the lowest filling of the orbitals (14 atoms, 2×2×2 k-mesh, spin-polarised, light settings): 6 s on 4 vCPUs (AMD EPYC).", "r²SCAN single point with independent-particle optics (14 atoms, 5×5×5 k-mesh, 139 bands, k·p interpolation between the k-points, spin-polarised): 52 s on 16 vCPUs (AMD EPYC).", "r²SCAN single point with independent-particle optics (14 atoms, 5×5×5 k-mesh, 1 k-point for the optics, 46 empty bands, spin-polarised): 75 s on 16 vCPUs (Intel Xeon).", "Together these used 60 vCPU-minutes."]}}